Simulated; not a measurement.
{"formula": "KBaBi", "space_group": "P6_3/mmc", "property": "band gap", "method": {"name": "HSE06, without phonons or spin–orbit coupling, but for the values that name the coupling", "program": "dft", "known_error": "In our tests on 27 semiconductors to which it gave under 1 eV, HSE06 missed the measured gap by 0.2 eV on average."}, "notes": ["The change that spin–orbit coupling makes to the gap is from HSE06 made self-consistent with it.", "The gap with the coupling is the one to compare with measurement.", "In our tests on 16 gaps under 4 eV, HSE06 with the coupling was 0.2 eV narrower than measured on average, and it can be 1 eV narrower in an ionic crystal.", "The remaining notes are on the crystal's structure and ground state.", "The ground state's two gaps alone don't show whether spin–orbit coupling has inverted the bands."], "caution": "Some of these results are doubtful; see the notes after them.", "values": {"band_gap_eV": 0.36, "gap_type": "direct", "valence_top_at": "Γ", "conduction_bottom_at": "Γ", "least_direct_gap_eV": 0.36, "band_gap_with_spin_orbit_eV": 0.19, "least_direct_gap_with_spin_orbit_eV": 0.19}, "structure": {"cell": {"a": 6.083, "c": 7.486}, "sites": [["K", "2a", 0, 0, 0], ["Ba", "2c", "1/3", "2/3", 0.25], ["Bi", "2d", "1/3", "2/3", 0.75]], "relaxed_in": "r²SCAN+rVV10", "starting_structure": "a calculated one from the Open Quantum Materials Database"}, "ground_state": {"method": "r²SCAN+rVV10", "program": "dft", "energy_above_hull_meV_per_atom": 0, "band_gap_eV": 0.37, "band_gap_with_spin_orbit_eV": 0.24, "magnetic_order": "none"}, "notes_on_the_results": {"notes": ["In so narrow a gap the coupling may have inverted the bands, which this calculation doesn't check."]}, "run_times": {"this_property": ["HSE06 single point with band energies, 2 runs (6 atoms, bands at 1 k-point): 11 s (4×4×4 k-mesh) and 13 s (100 k-points) on 16 vCPUs (AMD EPYC).", "HSE06+SOC single point (6 atoms, 4×4×4 k-mesh): 61 s on 16 vCPUs (AMD EPYC).", "HSE06+SOC single point with band energies (6 atoms, 4×4×4 k-mesh, bands at 3 k-points): 2.3 min on 16 vCPUs (AMD EPYC).", "Together these used 60 vCPU-minutes."]}}